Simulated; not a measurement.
{"formula": "RbAg3Br6", "space_group": "P1", "property": "band gap", "method": {"name": "HSE06, without phonons or spin–orbit coupling", "program": "dft", "known_error": "In our tests HSE06 closed several narrow gaps, of up to 0.3 eV, and an optical one of 0.75 eV. A zero can also be false where the real crystal has a lower symmetry."}, "notes": ["The calculation keeps the crystal's symmetry, so it could miss a gap that needs orbitals or charges to order, or atoms to pair."], "caution": "The crystal's structure or ground state is in some doubt; see the notes after the results.", "values": {"band_gap_eV": 0.0}, "structure": {"cell": {"a": 7.225, "b": 7.201, "c": 7.291, "alpha": 62.05, "beta": 64.69, "gamma": 66.12}, "sites": [["Rb", "1a", 0, 0, 0], ["Ag", "1a", 0.2987, 0.1968, 0.2591], ["Ag", "1a", 0.425, 0.445, 0.6654], ["Ag", "1a", 0.7915, 0.7043, 0.7377], ["Br", "1a", -0.0412, 1.0351, 0.4777], ["Br", "1a", 0.0245, 0.5381, 0.9878], ["Br", "1a", 0.1584, 0.4138, 0.5096], ["Br", "1a", 0.4804, 0.0258, 0.9572], ["Br", "1a", 0.5748, 0.4317, 0.0392], ["Br", "1a", 0.5762, 0.7898, 0.4884]], "relaxed_in": "r²SCAN+rVV10", "starting_structure": "a calculated one from the Alexandria database"}, "ground_state": {"method": "r²SCAN+rVV10", "program": "dft", "energy_above_hull_meV_per_atom": 47, "band_gap_eV": 0.0, "magnetic_order": "none"}, "notes_on_the_results": {"notes": ["The bands touch, cross or nearly do, so any gap is under 0.05 eV.", "The band edges aren't followed once the gap has closed, so how far the bands overlap or have crossed is unknown.", "The remaining notes are on the crystal's structure and ground state.", "The crystal's relaxation moved far from the starting structure.", "The ground state's bands, in r²SCAN+rVV10, touch or overlap only slightly, and that functional can close a real gap."]}, "run_times": {"this_property": ["HSE06 single point with band energies (10 atoms, 60 k-points, bands at 9 k-points): 63 s on 32 vCPUs (Intel Xeon).", "HSE06 single point (10 atoms, 60 k-points): 30 s on 32 vCPUs (Intel Xeon).", "Together these used 50 vCPU-minutes."]}}